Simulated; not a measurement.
{"formula": "BaCrF7", "space_group": "P2_1/c", "property": "band gap", "method": {"name": "HSE06, without phonons or spin–orbit coupling", "program": "dft", "known_error": "In our tests on 44 magnetic insulators of 3d metals, HSE06 missed the measured gap, mostly an edge of absorption, by 0.7 eV on average, and was usually too wide."}, "notes": ["Those differ slightly, which adds to the error of any difference between the runs, and can by itself fail a check.", "The least direct gap is taken within one spin.", "HSE06 can hold up moments and open a false gap in a compound that is really a metal, as many with one d electron or a mixed valence are.", "Coordinates of k are in the reciprocal axes of the conventional cell.", "The remaining notes are on the crystal's structure and ground state.", "r²SCAN+U can choose the wrong magnetic order, or give one to a crystal that really has none."], "caution": "The crystal's structure or ground state is in some doubt; see the notes after the results.", "values": {"band_gap_eV": 0.11, "gap_type": "indirect", "valence_top_at": "zone-boundary point k = (0.5, 0, 0)", "conduction_bottom_at": "Γ", "least_direct_gap_eV": 0.23, "least_direct_gap_at": "Γ", "sizes_of_the_largest_moments_within_atomic_spheres_μB": {"Cr": 1.3, "F": 0.49}}, "structure": {"cell": {"a": 5.332, "b": 9.785, "c": 9.811, "beta": 93.68}, "sites": [["Ba", "4e", 0.2463, 0.2091, 0.0022], ["Cr", "4e", 0.317, 0.6052, 0.1922], ["F", "4e", 0.044, 0.6877, 0.2488], ["F", "4e", 0.0979, 0.5329, 0.5816], ["F", "4e", 0.1558, 0.0458, 0.6392], ["F", "4e", 0.2459, 0.6893, 0.0277], ["F", "4e", 0.396, 0.5347, 0.3599], ["F", "4e", 0.4035, 0.0431, 0.3723], ["F", "4e", 0.5053, 0.7444, 0.7456]], "relaxed_in": "r²SCAN+U (U = 1 eV on Cr)", "starting_structure": "a calculated one from the Materials Project"}, "ground_state": {"method": "r²SCAN+U", "program": "dft", "energy_above_hull_meV_per_atom": 16, "band_gap_eV": 0.0, "magnetic_order": "ferromagnetic", "kind_of_order_is_decided_in_this_method": false}, "notes_on_the_results": {"notes": ["Both edges belong to the majority spin.", "The remaining notes are on the crystal's structure and ground state.", "The magnetic order is undecided, since the lowest states are too close to rank with confidence.", "The ground state's Fermi level lies less than 0.1 eV above a gap of about 0.3 eV, with 2 electrons between them for every 36 atoms, and less than 0.1 eV below a gap of about 0.6 eV, with 2 holes between them for every 36 atoms.", "The crystal comes out as a metal with its U, which suits insulators: a U favours moments, and an order of charges or orbitals that would open a gap can be missed."]}, "run_times": {"this_property": ["HSE06 single point with band energies, 2 runs (36 atoms, 45 k-points, bands at 7 k-points, spin-polarised): 2.7 to 6.5 min each on 32 vCPUs (AMD EPYC).", "PBEsol+U single point, 5 runs (36 atoms, 6 k-points, spin-polarised): 41 s to 2.7 min each on 4 vCPUs, summing to 6.0 min.", "PBEsol+U search for the lowest filling of the orbitals (36 atoms, 6 k-points, spin-polarised, light settings): 16 min on 4 vCPUs (Intel Xeon).", "HSE06 single point with band energies (36 atoms, 45 k-points, bands at 7 k-points, spin-polarised): 22 min on 32 vCPUs (AMD EPYC).", "Together these used 18 vCPU-hours."]}}